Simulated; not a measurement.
{"formula": "HfO2", "crystal": "monoclinic HfO2", "space_group": "P2_1/c", "property": "how much a point defect lowers the lattice thermal conductivity", "of": {"defect": "As on O's site", "site": "4e (0.4295, 0.1655, 0.6568)", "charge": -1, "unpaired_electrons": 0, "guest's_distance_from_that_site_in_r²SCAN_Å": 0.89, "masses_amu": {"As": 74.9, "O": 16.0}, "1e20_per_cm3_as_percent_of_the_atoms": 0.11}, "series": ["Defects on O's site in monoclinic HfO2, at a charge of −1, as scatterers of heat", "As on O's site in monoclinic HfO2, at each charge, as a scatterer of heat", "As on O's site in different crystals, at a charge of −1, as a scatterer of heat"], "method": {"programs": "VASP 6.6.1 for the forces, phono3py 4.13 for three-phonon scattering and the Boltzmann equation, FourPhonon 1.3 for four-phonon scattering, and our own scripts for the sum over the three lowest branches, isotope scattering (by Tamura's formula), relaxations, force constants and T-matrix", "steps": ["The defect's spin and starting structure were taken from a separate search of ours in VASP, among several structures. By that search's energies in r²SCAN, set against HSE06's band edges, this is its stable charge for Fermi levels from 3.45 to 5.61 eV above the valence-band top, in a gap of 5.68 eV.", "It was relaxed in r²SCAN in supercells of 72 and 144 sites, and from r²SCAN's structure in HSE06 and in PBEsol in 72, each at that method's own lattice constants, in a uniform background charge. Its distances and stretching constants are given for the large supercell in r²SCAN, and for the small one in the other two.", "In each of those, force constants were calculated for the guest and its first neighbours, and for any far-moved or spin-bearing atoms and their neighbours, by moves of ±0.02 Å, with symmetry used for equivalent atoms. In r²SCAN's small supercell that was done for the nearest 23 atoms, out to about the second neighbours, and every method takes the outer ones' part from there. HSE06 and PBEsol take the change from the small supercell to the large one from r²SCAN. Further out, to about 9 Å, the change in the force constants comes from the defect's strain and the pure crystal's third-order constants.", "Each phonon's rate of scattering is the T-matrix's, which holds to all orders for one defect in an endless crystal (after Mingo and others, 2010). It's averaged over the defect's orientations, multiplied by the concentration, and added to the phonon's other rates. A rate that is given for a frequency is a weighted mean over the phonons within about 12% of it, each scaled to it as the fourth power (or within about 20% and as the square, for the pure crystal's). So near a sharp resonance it can be far from the rate at that very frequency. Mass and bonds interfere, so their separate parts don't add up to the whole. A resonance here is a frequency at which one scattering channel's phase shift rises through an odd multiple of π/2, where that channel scatters as strongly as it can. It may be sharp or very broad, and is counted only if the shift goes on by at least 0.1π before it falls back. The shifts are found with the crystal's spectrum smoothed over about 0.2% of its highest frequency, so a resonance that needs a sharper feature of that spectrum, such as a flat band's edge, isn't counted. In 200 tests on coarser grids of frequencies and wavevectors, 96% gave the same result within 3%. In the others the lowest resonance moved by up to 60%, or was found on only one grid.", "The pure crystal was relaxed in each method, at 0 K and with no thermal expansion. HSE06's was relaxed in r²SCAN with the hybrid's change in the forces and stress added, as found in a supercell of 72 atoms.", "Its harmonic force constants come from moving each atom by ±0.02 Å, in r²SCAN in a supercell of 144 atoms. HSE06's and PBEsol's are those, plus the method's own difference from r²SCAN in 72 atoms. Each supercell has one k-point, away from Γ, and a cutoff of 420 eV. The dipoles' long-range part has VASP's Born charges in PBEsol, and the electronic permittivity in r²SCAN from our DFT code. It's multiplied by 1.03 in HSE06 and 0.92 in PBEsol, as fitted to their distant force constants.", "Its third- and fourth-order constants were fitted to the forces in small, randomly shaken supercells, in r²SCAN and in PBEsol. HSE06 has no fit of its own. It takes r²SCAN's, with the third order multiplied by 1.02, the ratio of the two methods' cubic forces in one shaken supercell.", "The conductivity is the lattice's alone, with three-phonon, four-phonon and natural isotope scattering, and is a mean over directions unless one is named. Relaxation times were summed over a mesh of 2,197 wavevectors, except in the three lowest branches, which our own script summed over 6,000 distinct ones that crowd towards Γ. There the three- and four-phonon rates are interpolated, with the three-phonon ones near Γ calculated on meshes two and four times as fine. For longer waves than were calculated, both are taken to fall as the square of the frequency. What the full solution of the Boltzmann equation adds to the relaxation times' result was taken from a mesh of 125 wavevectors, and the tunnelling between branches was added."], "known_error": "This method missed our pass mark against measurements at 300 K. For 11 impurities that give few free carriers, r²SCAN's added thermal resistivity is typically off by a factor of 1.6, either way, where the mark was 1.5. The worst three are off by 2.5 to 3, and the conductivity itself typically by 22%. Of 21 pairs of their samples that differ clearly, 15 are in the right order. A twelfth impurity gave no result. No oxide is in that check. It's much worse for dopants that give free carriers. For five in Si, 3C-SiC and GaN, the measured added resistivity is typically four times r²SCAN's, and can be far more, probably because the carriers' own scattering is left out. So these values aren't those of a crystal with that many free carriers. The change in the force constants is cut off beyond the nearest atoms, in every method alike. Against r²SCAN's own forces for a frozen sound wave, on ten dopants, that put the bonds' part of the scattering off by about 10% in the middle of the acoustic band, and by a typical factor of 1.5 (2.7 at worst) at the lowest frequencies tested, either way. Against published calculations of 12 defects, r²SCAN's added resistivity is within 40% for nine. For three shallow dopants it's about two to four times smaller than theirs, which we haven't explained."}, "results": {"r²SCAN": {"mean_conductivity_at_300_K_without_free_carriers_W_per_m_K": {"pure": 13.1, "1e17 per cm³": 13.1, "1e18 per cm³": 13.0, "1e19 per cm³": 12.5, "1e20 per cm³": 9.5, "1e21 per cm³": 4.73}, "defects_per_cm3_that_lower_it_by": {"a tenth": 2.4e+19, "half": 3.9e+20}, "with_1e20_defects_per_cm3": {"fall_at_300_K_percent": 27, "added_thermal_resistivity_at_300_K_m_K_per_kW": 29, "conductivity_at_300_K_with_part_of_the_scattering_W_per_m_K": {"the change of mass alone": 12.6, "the change of the bonds alone": 9.67}, "other_conductivities_W_per_m_K": {"along a, at 300 K": {"pure": 13.1, "with_defects": 9.51}, "along b, at 300 K": {"pure": 14.9, "with_defects": 10.6}, "across a and b, at 300 K": {"pure": 11.2, "with_defects": 8.36}, "at 200 K": {"pure": 21.7, "with_defects": 13.3}, "at 400 K": {"pure": 9.51, "with_defects": 7.53}, "at 600 K": {"pure": 6.32, "with_defects": 5.44}, "with boundaries that limit free paths to 20 nm, at 300 K": {"pure": 5.41, "with_defects": 4.31}, "with boundaries that limit free paths to 100 nm, at 300 K": {"pure": 8.42, "with_defects": 6.09}, "with boundaries that limit free paths to 1000 nm, at 300 K": {"pure": 11.4, "with_defects": 8.01}}, "below_which_half_of_the_heat_is_carried_by_relaxation_times_at_300_K": {"frequency_THz": {"pure": 2.3}, "free_path_nm": {"pure": 41}}, "mean_scattering_rates_of_phonons_at_300_K_per_ns": {"1.5 THz": {"by_the_defects": 9.6, "by_their_mass_alone": 0.18, "by_their_bonds_alone": 8.9, "in_the_pure_crystal": 40}, "2 THz": {"by_the_defects": 74, "by_their_mass_alone": 0.73, "by_their_bonds_alone": 61, "in_the_pure_crystal": 61}, "3 THz": {"by_the_defects": 100, "by_their_mass_alone": 19, "by_their_bonds_alone": 94, "in_the_pure_crystal": 120}, "4 THz": {"by_the_defects": 95, "by_their_mass_alone": 14, "by_their_bonds_alone": 91, "in_the_pure_crystal": 180}, "6 THz": {"by_the_defects": 140, "by_their_mass_alone": 27, "by_their_bonds_alone": 140, "in_the_pure_crystal": 330}, "8 THz": {"by_the_defects": 140, "by_their_mass_alone": 42, "by_their_bonds_alone": 150, "in_the_pure_crystal": 670}}}, "lowest_resonance": {"frequency_THz": 2.2}, "the_guest's_neighbours": [{"to": "2 Hf", "distance_Å": 2.43, "stretching_constant_eV_per_Å2": 13.0}, {"to": "1 Hf", "distance_Å": 2.63, "stretching_constant_eV_per_Å2": 5.2}, {"to": "1 O", "distance_Å": 2.81, "stretching_constant_eV_per_Å2": 3.9}, {"to": "1 O", "distance_Å": 2.98}], "O's_neighbours_in_the_pure_crystal": [{"to": "1 Hf", "distance_Å": 2.03, "stretching_constant_eV_per_Å2": 7.6}, {"to": "1 Hf", "distance_Å": 2.04, "stretching_constant_eV_per_Å2": 6.7}, {"to": "1 Hf", "distance_Å": 2.13, "stretching_constant_eV_per_Å2": 3.9}, {"to": "1 O", "distance_Å": 2.52, "stretching_constant_eV_per_Å2": 4.9}, {"to": "1 O", "distance_Å": 2.56, "stretching_constant_eV_per_Å2": 4.6}], "principal_stiffnesses_against_moving_that_atom_alone_eV_per_Å2": {"As": [10.1, 12.3, 32.7], "O in the pure crystal": [5.1, 15.2, 26.8]}}, "HSE06": {"mean_conductivity_at_300_K_without_free_carriers_W_per_m_K": {"pure": 13.0, "1e17 per cm³": 13.0, "1e18 per cm³": 13.0, "1e19 per cm³": 12.4, "1e20 per cm³": 9.45, "1e21 per cm³": 4.71}, "defects_per_cm3_that_lower_it_by": {"a tenth": 2.3e+19, "half": 3.9e+20}, "with_1e20_defects_per_cm3": {"fall_at_300_K_percent": 28, "added_thermal_resistivity_at_300_K_m_K_per_kW": 29, "conductivity_at_300_K_with_part_of_the_scattering_W_per_m_K": {"the change of mass alone": 12.5, "the change of the bonds alone": 9.62}, "other_conductivities_W_per_m_K": {"along a, at 300 K": {"pure": 13.2, "with_defects": 9.54}, "along b, at 300 K": {"pure": 14.6, "with_defects": 10.4}, "across a and b, at 300 K": {"pure": 11.4, "with_defects": 8.45}, "at 200 K": {"pure": 21.7, "with_defects": 13.2}, "at 400 K": {"pure": 9.49, "with_defects": 7.49}, "at 600 K": {"pure": 6.31, "with_defects": 5.43}, "with boundaries that limit free paths to 20 nm, at 300 K": {"pure": 5.4, "with_defects": 4.3}, "with boundaries that limit free paths to 100 nm, at 300 K": {"pure": 8.4, "with_defects": 6.06}, "with boundaries that limit free paths to 1000 nm, at 300 K": {"pure": 11.3, "with_defects": 7.97}}, "below_which_half_of_the_heat_is_carried_by_relaxation_times_at_300_K": {"frequency_THz": {"pure": 2.3}, "free_path_nm": {"pure": 41}}, "mean_scattering_rates_of_phonons_at_300_K_per_ns": {"1.5 THz": {"by_the_defects": 9.9, "by_their_mass_alone": 0.17, "by_their_bonds_alone": 9.2, "in_the_pure_crystal": 40}, "2 THz": {"by_the_defects": 79, "by_their_mass_alone": 0.68, "by_their_bonds_alone": 65, "in_the_pure_crystal": 61}, "3 THz": {"by_the_defects": 100, "by_their_mass_alone": 18, "by_their_bonds_alone": 97, "in_the_pure_crystal": 120}, "4 THz": {"by_the_defects": 96, "by_their_mass_alone": 14, "by_their_bonds_alone": 92, "in_the_pure_crystal": 190}, "6 THz": {"by_the_defects": 140, "by_their_mass_alone": 26, "by_their_bonds_alone": 140, "in_the_pure_crystal": 330}, "8 THz": {"by_the_defects": 140, "by_their_mass_alone": 40, "by_their_bonds_alone": 140, "in_the_pure_crystal": 670}}}, "lowest_resonance": {"frequency_THz": 2.2}, "the_guest's_neighbours": [{"to": "2 Hf", "distance_Å": 2.45, "stretching_constant_eV_per_Å2": 12.2}, {"to": "1 Hf", "distance_Å": 2.64, "stretching_constant_eV_per_Å2": 5.1}, {"to": "1 O", "distance_Å": 2.79, "stretching_constant_eV_per_Å2": 3.9}, {"to": "1 O"}], "O's_neighbours_in_the_pure_crystal": [{"to": "1 Hf", "distance_Å": 2.03, "stretching_constant_eV_per_Å2": 7.2}, {"to": "1 Hf", "distance_Å": 2.04, "stretching_constant_eV_per_Å2": 6.5}, {"to": "1 Hf", "distance_Å": 2.12, "stretching_constant_eV_per_Å2": 4.1}, {"to": "1 O", "distance_Å": 2.52, "stretching_constant_eV_per_Å2": 5.0}, {"to": "1 O", "distance_Å": 2.55, "stretching_constant_eV_per_Å2": 5.0}], "principal_stiffnesses_against_moving_that_atom_alone_eV_per_Å2": {"As": [10.2, 12.6, 32.4], "O in the pure crystal": [5.2, 15.7, 27.0]}}, "PBEsol": {"mean_conductivity_at_300_K_without_free_carriers_W_per_m_K": {"pure": 13.2, "1e17 per cm³": 13.2, "1e18 per cm³": 13.1, "1e19 per cm³": 12.6, "1e20 per cm³": 9.69, "1e21 per cm³": 4.85}, "defects_per_cm3_that_lower_it_by": {"a tenth": 2.5e+19, "half": 4.1e+20}, "with_1e20_defects_per_cm3": {"fall_at_300_K_percent": 27, "added_thermal_resistivity_at_300_K_m_K_per_kW": 28, "conductivity_at_300_K_with_part_of_the_scattering_W_per_m_K": {"the change of mass alone": 12.7, "the change of the bonds alone": 9.89}, "other_conductivities_W_per_m_K": {"along a, at 300 K": {"pure": 13.0, "with_defects": 9.58}, "along b, at 300 K": {"pure": 15.4, "with_defects": 11.0}, "across a and b, at 300 K": {"pure": 11.3, "with_defects": 8.45}, "at 200 K": {"pure": 22.2, "with_defects": 13.8}, "at 400 K": {"pure": 9.56, "with_defects": 7.61}, "at 600 K": {"pure": 6.33, "with_defects": 5.47}, "with boundaries that limit free paths to 20 nm, at 300 K": {"pure": 5.37, "with_defects": 4.3}, "with boundaries that limit free paths to 100 nm, at 300 K": {"pure": 8.44, "with_defects": 6.15}, "with boundaries that limit free paths to 1000 nm, at 300 K": {"pure": 11.4, "with_defects": 8.13}}, "below_which_half_of_the_heat_is_carried_by_relaxation_times_at_300_K": {"frequency_THz": {"pure": 2.3}, "free_path_nm": {"pure": 42}}, "mean_scattering_rates_of_phonons_at_300_K_per_ns": {"1.5 THz": {"by_the_defects": 9.6, "by_their_mass_alone": 0.19, "by_their_bonds_alone": 8.7, "in_the_pure_crystal": 40}, "2 THz": {"by_the_defects": 70, "by_their_mass_alone": 0.82, "by_their_bonds_alone": 55, "in_the_pure_crystal": 60}, "3 THz": {"by_the_defects": 89, "by_their_mass_alone": 21, "by_their_bonds_alone": 85, "in_the_pure_crystal": 120}, "4 THz": {"by_the_defects": 88, "by_their_mass_alone": 13, "by_their_bonds_alone": 84, "in_the_pure_crystal": 180}, "6 THz": {"by_the_defects": 130, "by_their_mass_alone": 26, "by_their_bonds_alone": 130, "in_the_pure_crystal": 320}, "8 THz": {"by_the_defects": 140, "by_their_mass_alone": 45, "by_their_bonds_alone": 140, "in_the_pure_crystal": 670}}}, "lowest_resonance": {"frequency_THz": 2.2}, "the_guest's_neighbours": [{"to": "1 Hf", "distance_Å": 2.44, "stretching_constant_eV_per_Å2": 11.4}, {"to": "1 Hf", "distance_Å": 2.46, "stretching_constant_eV_per_Å2": 11.4}, {"to": "1 Hf", "distance_Å": 2.65, "stretching_constant_eV_per_Å2": 4.7}, {"to": "1 O", "distance_Å": 2.8, "stretching_constant_eV_per_Å2": 3.6}, {"to": "1 O"}], "O's_neighbours_in_the_pure_crystal": [{"to": "1 Hf", "distance_Å": 2.03, "stretching_constant_eV_per_Å2": 7.2}, {"to": "1 Hf", "distance_Å": 2.04, "stretching_constant_eV_per_Å2": 6.7}, {"to": "1 Hf", "distance_Å": 2.12, "stretching_constant_eV_per_Å2": 4.1}, {"to": "1 O", "distance_Å": 2.52, "stretching_constant_eV_per_Å2": 4.6}, {"to": "1 O", "distance_Å": 2.56, "stretching_constant_eV_per_Å2": 4.5}], "principal_stiffnesses_against_moving_that_atom_alone_eV_per_Å2": {"As": [9.7, 11.7, 30.0], "O in the pure crystal": [4.8, 14.6, 26.2]}}}, "structure": {"host": {"cell_in_Å": {"r²SCAN": {"a": 5.09, "b": 5.158, "c": 5.266, "β": 99.473}, "HSE06": {"a": 5.091, "b": 5.147, "c": 5.263, "β": 99.523}, "PBEsol": {"a": 5.075, "b": 5.156, "c": 5.243, "β": 99.625}}, "sites_in_r²SCAN": [["Hf", "4e", 0.2237, 0.0417, 0.2922], ["O", "4e", 0.0523, 0.7422, 0.5209], ["O", "4e", 0.4295, 0.1655, 0.6568]], "starting_structure": "a measured one from the Crystallography Open Database"}, "the_guest's_place_in_r²SCAN_as_fractions_of_the_cell": [0.392, 0.076, 0.791], "nearby_atoms_in_r²SCAN_in_Å_from_the_guest_with_x_along_a_and_y_in_the_plane_of_a_and_b": [["As", 0.0, 0.0, 0.0], ["Hf", 2.28, -0.69, -0.42], ["Hf", -1.04, 2.2, 0.09], ["Hf", -0.41, -0.23, -2.59], ["O", 1.15, -2.47, 0.14], ["O", -0.35, 1.67, 2.23], ["O", -2.04, 1.0, -1.65], ["Hf", -1.24, -0.15, 2.53], ["O", -1.56, -1.84, -1.49], ["O", -1.98, -1.69, 1.2], ["O", -2.58, 0.93, 1.02], ["O", 1.38, -1.2, -2.35], ["O", 2.76, 0.84, 0.99], ["Hf", -2.98, -0.58, -0.44], ["O", 0.47, -1.25, 2.83], ["O", 0.8, 3.06, 0.3], ["Hf", -0.78, -3.18, -0.02]]}, "notes": {"on all the methods": ["These values are for this defect alone, spread at random, with no clusters or precipitates. The higher concentrations may be far more than the crystal can dissolve.", "A charged defect comes with free carriers or with other defects that balance its charge, and their own scattering is left out, as is any heat that carriers conduct. For a shallow dopant, the free carriers can scatter more than the dopant does.", "The charge's pull on the ions is included only within the supercell. In 16 tests in r²SCAN, carrying it on to 11 Å by Coulomb's law typically raised the added resistivity by about 10% (from −4 to +21%), so it's probably a little low here, unless other charges screen that pull. The rates at the lowest frequencies typically rose by half, and at most nearly threefold, while some others fell. In 56 more tests it moved the lowest resonance by over 10% in about a tenth, and at most by a factor of two.", "In r²SCAN the guest has moved 0.9 Å off the site of the O that it replaces, so it isn't a plain substitution.", "Spin–orbit coupling is left out.", "In r²SCAN, the added resistivity at 1e20 per cm³ changes by 0.81% without the finest mesh of wavevectors, by relaxation times, and by 0.34% if the second neighbours' own force constants come from the strain alone.", "One of the pure crystal's shear moduli can be found from its long waves in two ways, which elasticity requires to agree. As speeds of sound, they differ by 9% in r²SCAN, probably from errors in the supercell's most distant force constants. ", "The fit of r²SCAN's third-order constants leaves 9.4% of the cubic forces unexplained, against 3 to 6% in most of our crystals, so the pure crystal's scattering is less sure.", "The pure crystal's own force constants and scattering rates were calculated once beforehand, in 731 core-hours, which the runs below leave out.", "VASP prints its BRMIX warning once in a charged cell's first, rough run, since that starts from neutral atoms' density. That one is harmless."]}, "run_times": ["r²SCAN relaxation in VASP (72 atoms): 1,055 s on 16 vCPUs (AMD EPYC).", "r²SCAN force constants in VASP, 5 runs (72 atoms): 1,208 to 2,243 s each on 16 vCPUs (AMD EPYC, Intel Xeon).", "the change in the force constants, and the supercell's stability, 4 runs: 1 to 2 s each on 4 vCPUs (AMD EPYC, Intel Xeon).", "r²SCAN relaxation in VASP (144 atoms): 1,435 s on 32 vCPUs (AMD EPYC).", "r²SCAN force constants in VASP, 8 runs (144 atoms): 1,821 to 5,327 s each on 32 vCPUs (AMD EPYC, Intel Xeon).", "the T-matrix, and the Boltzmann equation in phono3py, 3 runs: 125 to 240 s each on 16 vCPUs (AMD EPYC, Intel Xeon).", "the scattering's phase shifts, for any resonances, 3 runs: 66 to 83 s each on 16 vCPUs (AMD EPYC, Intel Xeon).", "HSE06 relaxation in VASP (72 atoms): 1,236 s on 16 vCPUs (AMD EPYC).", "HSE06 force constants in VASP, 16 runs (72 atoms): 1,473 to 2,508 s each on 16 vCPUs (AMD EPYC, Intel Xeon).", "PBEsol relaxation in VASP (72 atoms): 219 s on 16 vCPUs (AMD EPYC).", "PBEsol force constants in VASP, 2 runs (72 atoms): 826 to 2,195 s each on 16 vCPUs (AMD EPYC, Intel Xeon)."]}